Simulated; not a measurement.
{"formula": "LaNi2", "space_group": "Fd-3m", "property": "shifts of the vibrations at Γ with pressure", "method": {"name": "harmonic modes at Γ, from force constants by perturbation theory in r²SCAN, in cells with 2% less and more volume, with the shape and atoms relaxed", "program": "The DFT code, with our own scripts for the modes and their slopes", "known_error": "In our only test on a metal, Sb, the slope was nearly twice the measured one, while in 14 insulators without moments, half of 62 measured slopes, all under 10 cm⁻¹ per GPa, were met within 0.4."}, "notes": ["A Grüneisen parameter is −d ln ν/d ln V, and a slope is that times the frequency over the bulk modulus, both at zero pressure and 0 K.", "In our tests, two codes' Grüneisen parameters differed by up to 0.15 for lines above 170 cm⁻¹, and mostly by up to 0.4 for those from 90 to 150, and none under 90 was compared. For a line near 90 cm⁻¹ that pressure softens fast, they were −5.9 and −4.4.", "In our tests on 20 non-magnetic metals in r²SCAN, 1.5 times the k-points along each axis changed the highest line's Grüneisen parameter by 3% or less in 18, and by 10 and 14% in the other two.", "The k-points can move a metal's low modes far: in our tests a denser mesh raised one by half in one metal, and made a large imaginary one real in another."], "caution": "Some of these results are doubtful; see the notes after them.", "values": {"highest_mode_slope_cm-1_per_GPa": 6.3, "highest_mode_gruneisen_parameter": 3.21, "least_gruneisen_parameter_of_modes_from_50_cm-1": 0.7, "modes": [{"frequency_cm-1": 99, "symmetry": "T1u", "allowed_in": "infrared", "gruneisen_parameter": 2.2, "slope_cm-1_per_GPa": 2.0, "kinetic_energy_and_motion": "Ni 59%, La 41%"}, {"frequency_cm-1": 129, "symmetry": "T2g", "allowed_in": "Raman", "gruneisen_parameter": 1.0, "slope_cm-1_per_GPa": 1.1, "kinetic_energy_and_motion": "La 100%"}, {"frequency_cm-1": 139, "symmetry": "T2u", "allowed_in": "neither Raman nor infrared", "gruneisen_parameter": 0.7, "slope_cm-1_per_GPa": 0.9, "kinetic_energy_and_motion": "Ni 100%"}, {"frequency_cm-1": 159, "symmetry": "Eu", "allowed_in": "neither Raman nor infrared", "gruneisen_parameter": 2.2, "slope_cm-1_per_GPa": 3.3, "kinetic_energy_and_motion": "Ni 100%"}, {"frequency_cm-1": 183, "symmetry": "T1u", "allowed_in": "infrared", "gruneisen_parameter": 2.63, "slope_cm-1_per_GPa": 4.4, "kinetic_energy_and_motion": "Ni 95%"}, {"frequency_cm-1": 214, "symmetry": "A2u", "allowed_in": "neither Raman nor infrared", "gruneisen_parameter": 3.21, "slope_cm-1_per_GPa": 6.3, "kinetic_energy_and_motion": "Ni 100%"}], "bulk_modulus_GPa": 109}, "structure": {"origin_choice": 2, "cell": {"a": 7.311}, "sites": [["La", "8a", 0.125, 0.125, 0.125], ["Ni", "16d", 0.5, 0.5, 0.5]], "relaxed_in": "r²SCAN", "starting_structure": "a calculated one from the Materials Project"}, "ground_state": {"method": "r²SCAN", "program": "dft", "energy_above_hull_meV_per_atom": 25, "magnetic_order": "none"}, "notes_on_the_results": {"notes": ["If it's really a metal, free electrons largely hide the infrared lines.", "A separate calculation of its harmonic spectrum, by frozen waves, found no imaginary mode at its own wavevectors."]}, "run_times": {"this_property": ["r²SCAN relaxation in a fixed cell, 3 runs (6 atoms, 1,024 k-points, 1 step): 9 to 11 s each on 4 vCPUs (AMD EPYC), summing to 30 s.", "r²SCAN DFPT Γ-point phonons with their ground state, 3 runs (6 atoms, 1,024 k-points): 3.3 to 3.6 min each on 16 vCPUs (AMD EPYC), summing to 10 min.", "Together these used 2.8 vCPU-hours."]}}